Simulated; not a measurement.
{"formula": "Mg8Pd", "space_group": "I4/mmm", "property": "plasma frequency and Fermi velocity", "method": {"name": "r²SCAN", "program": "The DFT code and BoltzTraP2 26.3.1", "known_error": "In our tests on 28 metals, its plasma frequencies missed the measured ones by 13% in the median and were mostly too high, most of all in the magnets Fe and FeSn, at 1.7 and 2.6 times the measured."}, "notes": ["BoltzTraP2 interpolated the bands from 134 irreducible k-points. The sums over the Fermi surface are at 300 K, without spin–orbit coupling. The plasma frequency is Drude's, unscreened. All electrons are taken to have one mean free path λ, which isn't calculated. Correlations that make electrons heavier are left out."], "caution": "The crystal's structure or ground state is in some doubt; see the notes after the results.", "structure": {"cell": {"a": 10.309, "c": 3.485}, "sites": [["Mg", "8h", 0.3483, 0.3483, 0], ["Mg", "8i", 0.3328, 0, 0], ["Pd", "2a", 0, 0, 0]], "relaxed_in": "r²SCAN", "starting_structure": "a calculated one from the Alexandria database"}, "values": {"plasma_frequency_eV": 5.78, "rms_fermi_velocity_1e5_m_per_s": 9.53, "resistivity_times_mean_free_path_1e-16_ohm_m2": 15.4, "lowest_plasma_frequency_eV": 5.4, "highest_plasma_frequency_eV": 5.96, "resistivity_times_mean_free_path_along_best_axis_1e-16_ohm_m2": 15.1, "resistivity_times_mean_free_path_along_worst_axis_1e-16_ohm_m2": 16.2}, "ground_state": {"method": "r²SCAN", "program": "dft", "energy_above_hull_meV_per_atom": 47, "magnetic_order": "none"}, "notes_on_the_results": {"notes": ["The plasma frequency is 5.96 eV in the ab plane and 5.40 along c, with a root mean square of 5.78. On their own k-mesh, these sums have 0.29 states per eV and atom at the Fermi level.", "The resistivity times λ is 15.1 × 10⁻¹⁶ Ω m² in the ab plane and 16.2 along c, with a harmonic mean of 15.4.", "The remaining notes are on the crystal's structure and ground state.", "The crystal's relaxation moved far from the starting structure."]}, "run_times": {"this_property": ["r²SCAN single point with band energies (9 atoms, 375 k-points, bands at 78 k-points): 14 s on 4 vCPUs (AMD EPYC).", "r²SCAN single point with band energies, 2 runs (9 atoms, 375 k-points): 7 s (bands at 134 k-points) and 9 s (bands at 320 k-points) on 16 vCPUs (AMD EPYC).", "BoltzTraP2, band interpolation and Boltzmann transport, 2 runs (9 atoms): 15 s (7 bands, 78 irreducible k-points) and 17 s (8 bands, 134 irreducible k-points) on 4 vCPUs (Intel Xeon).", "Together these used 7.3 vCPU-minutes."]}}